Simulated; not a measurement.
{"formula": "Cs2SnAs2", "space_group": "Ibam", "property": "phonon spectrum", "method": {"name": "harmonic phonons by finite displacements in r²SCAN+rVV10", "program": "Our DFT code for the forces and phonopy 4.13 for the interpolation, with our own scripts for the force constants and sums", "known_error": "In our tests of r²SCAN, 11 of 136 crystals with a measured structure had an imaginary mode, and in 7 crystals whose lowest mode was at 20i to 73i cm⁻¹, VASP's lay within 9 cm⁻¹ of it."}, "notes": ["The LO–TO splitting is from Born charges and ε∞ found by perturbation theory in our DFT code with r²SCAN.", "The zone's boundary is listed only where a wave doubles the cell.", "A negative frequency is an imaginary one.", "Wavevectors q are in the reciprocal axes of the conventional cell. After ≡ comes the shortest equivalent one.", "The values leave out spin–orbit coupling.", "The remaining notes are on the crystal's structure and ground state.", "The gap in r²SCAN+rVV10 is typically 20 to 30% too narrow, by our tests."], "caution": "Some of these results are doubtful; see the notes after them.", "structure": {"cell": {"a": 7.707, "b": 14.698, "c": 6.932}, "sites": [["Cs", "8j", 0.1598, 0.3531, 0], ["Sn", "4a", 0, 0, 0.25], ["As", "8j", 0.1758, 0.099, 0]], "relaxed_in": "r²SCAN+rVV10", "starting_structure": "a measured one from the Crystallography Open Database"}, "values": {"has_imaginary_modes": null, "highest_frequency_cm-1": 234, "optical_frequencies_at_gamma_cm-1": [38, 44, 46, 48, 50, 50, 50, 52, 54, 65, 65, 74, 77, 79, 81, 82, 86, 96, 142, 165, 183, 184, 186, 194, 216, 223, 232], "frequencies_at_zone_boundary_cm-1": {"q = (0, 0, 1) ≡ (0, 1, 0)": [-5, 12, 18, 33, 39, 42, 47, 53, 54, 55, 55, 55, 71, 71, 74, 78, 78, 80, 82, 83, 93, 141, 165, 183, 185, 185, 194, 219, 231, 232], "q = (1/2, 1/2, 0)": [21, 27, 34, 35, 37, 39, 42, 45, 52, 53, 57, 59, 61, 74, 76, 79, 80, 80, 84, 85, 95, 142, 165, 183, 185, 186, 195, 220, 224, 234], "q = (0, 1/2, 1/2)": [29, 29, 36, 36, 40, 40, 43, 43, 51, 51, 62, 62, 72, 72, 75, 75, 78, 78, 96, 96, 97, 97, 183, 183, 185, 185, 218, 218, 224, 224], "q = (1/2, 0, 1/2)": [34, 34, 38, 38, 39, 39, 43, 43, 50, 50, 60, 60, 69, 69, 75, 75, 80, 80, 97, 97, 98, 98, 183, 183, 185, 185, 219, 219, 221, 221]}, "dispersion_cm-1": {"(ζ, 0, 0)": {"ζ = 0": [0, 0, 0, 38, 44, 46, 48, 50, 50, 50, 52, 54, 65, 65, 77, 79, 81, 82, 86, 91, 97, 142, 165, 183, 184, 186, 194, 223, 224, 232], "ζ = 1/2*": [21, 24, 35, 35, 37, 40, 43, 44, 51, 52, 59, 60, 63, 67, 79, 80, 80, 80, 84, 84, 94, 141, 165, 183, 185, 186, 195, 222, 222, 233], "ζ = 1": [-5, 12, 18, 33, 39, 42, 47, 53, 54, 55, 55, 55, 71, 71, 74, 78, 78, 80, 82, 83, 93, 141, 165, 183, 185, 185, 194, 219, 231, 232]}, "(0, ζ, 0)": {"ζ = 0": [0, 0, 0, 38, 44, 46, 48, 50, 50, 52, 52, 54, 65, 65, 74, 78, 79, 81, 82, 96, 97, 142, 165, 183, 184, 186, 194, 216, 231, 232], "ζ = 1/2*": [-4, 9, 30, 31, 36, 45, 45, 48, 52, 54, 56, 59, 64, 68, 76, 78, 79, 80, 82, 91, 95, 141, 165, 183, 185, 186, 194, 218, 231, 232], "ζ = 1": [-5, 12, 18, 33, 39, 42, 47, 53, 54, 55, 55, 55, 71, 71, 74, 78, 78, 80, 82, 83, 93, 141, 165, 183, 185, 185, 194, 219, 231, 232]}, "(0, 0, ζ)": {"ζ = 0": [0, 0, 0, 38, 44, 46, 48, 50, 50, 52, 54, 58, 65, 65, 74, 77, 79, 81, 82, 86, 97, 142, 165, 183, 186, 194, 216, 221, 223, 232], "ζ = 1/2*": [20, 29, 35, 38, 39, 40, 42, 48, 51, 55, 62, 63, 67, 71, 74, 76, 78, 80, 96, 96, 98, 98, 183, 184, 184, 184, 218, 220, 221, 226], "ζ = 1": [-5, 12, 18, 33, 39, 42, 47, 53, 54, 55, 55, 55, 71, 71, 74, 78, 78, 80, 82, 83, 93, 141, 165, 183, 185, 185, 194, 219, 231, 232]}}, "density_of_states": {"bin_width_cm-1": 20, "percent_of_modes": [2, 15, 20, 23, 10, 1, 2, 0, 3, 12, 5, 7], "percent_imaginary": "<0.1"}, "mean_frequency_cm-1": null, "zero_point_energy_meV_per_atom": null, "vibrational_entropy_J_per_K_mol_atoms": null, "isochoric_heat_capacity_J_per_K_mol_atoms": null}, "ground_state": {"method": "r²SCAN+rVV10", "program": "our DFT code", "energy_above_hull_meV_per_atom": 0, "magnetic_order": "none"}, "notes_on_the_results": {"notes": ["The force constants are from frozen waves at 5 distinct wavevectors, on a superlattice that is at least 13 Å across. One more wave was calculated, where the interpolation was imaginary.", "It isn't settled whether any mode is imaginary. The lowest calculated mode is 5i cm⁻¹ at the zone-boundary point q = (0, 0, 1) ≡ (0, 1, 0). That mode's stiffness is within the calculation's noise of zero. It has 45% of its kinetic energy on Cs, 31% on As and 24% on Sn, and moves the atoms mostly along c.", "The optical frequencies at Γ are without the shift of the longitudinal modes, which takes none above the highest.", "The sums over the modes don't count as values, since they need every mode to be real, which is in doubt. With every imaginary mode taken as a real one of the same size, the sums over the zone give a mean frequency of 99 cm⁻¹, a zero-point energy of 18.4 meV per atom, and at 298 K an entropy of 49.5 and a heat capacity of 24.3 J/(K·mol of atoms). The lowest gap in the spectrum runs from 142 to 165 cm⁻¹.", "The dispersion's lines are in the reciprocal axes of the conventional cell, and run from Γ up to the wave that doubles the primitive cell. A point with * is interpolated, which is least sure for the lowest branches, and can make a real mode imaginary. At ζ = 0 the longitudinal modes have their shift for that direction. Here the interpolation may well make the lowest modes too soft."]}, "run_times": {"this_property": ["Our DFT code, r²SCAN+rVV10 single point, 52 runs: from 10 s (10 atoms, 64 k-points) to 37 s (30 atoms, 25 k-points) on 16 vCPUs (AMD EPYC), summing to 18 min.", "Our DFT code, r²SCAN+rVV10 single point (10 atoms, 75 k-points): 19 s on 4 vCPUs (AMD EPYC).", "Our DFT code, r²SCAN DFPT permittivity and Born charges with their ground state (10 atoms, 48 k-points, 5×5×5 k-mesh for the density and further k-points of its own for the field's response): 33 s on 16 vCPUs (AMD EPYC).", "phonopy, phonon spectrum and thermal properties from given force constants (10 atoms): 3 s on 4 vCPUs (AMD EPYC).", "phonopy, phonon density of states from given force constants (10 atoms): 3 s on 4 vCPUs (AMD EPYC).", "phonopy, phonon dispersion from given force constants (10 atoms): 3 s on 4 vCPUs (AMD EPYC).", "Together these used 5.0 vCPU-hours."]}}